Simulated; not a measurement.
{"formula": "SrGeBi", "space_group": "Cmcm", "property": "Bader charges", "method": {"name": "r²SCAN+rVV10, with Bader's analysis of the density", "program": "our DFT code", "known_error": "In our tests on over 100 crystals, our DFT code's and VASP's mean charges of an element differed by 0.01 e in the median, and by about 0.3 e at most, in perchlorates, where our DFT code's match a calculation with all the electrons."}, "notes": ["A Bader charge is not an oxidation state: in a salt it's usually smaller, and in an alloy it also counts how the atoms share the space.", "Our own script averages the atoms' charges, and gives any maximum of the density on a bond between two like atoms of a non-metal or metalloid to those atoms.", "Electrons between the atoms, as in an electride, count as an atom's unless the density has a maximum there.", "The values leave out spin–orbit coupling."], "structure": {"cell": {"a": 4.5, "b": 19.058, "c": 4.155}, "sites": [["Sr", "4c", 0, 0.0966, 0.25], ["Ge", "4c", 0, 0.4609, 0.25], ["Bi", "4c", 0, 0.2806, 0.25]], "relaxed_in": "r²SCAN+rVV10", "starting_structure": "a calculated one from the Alexandria database"}, "values": {"mean_charges_e": {"Sr": 1.36, "Ge": -0.93, "Bi": -0.43}, "mean_basin_volumes_Å3": {"Sr": 20.7, "Ge": 30.5, "Bi": 37.9}}, "ground_state": {"method": "r²SCAN+rVV10", "program": "our DFT code", "energy_above_hull_meV_per_atom": 144, "magnetic_order": "none"}, "run_times": {"this_property": ["Our DFT code, r²SCAN+rVV10 single point with Bader charges (6 atoms, 512 k-points): 25 s on 4 vCPUs (Intel Xeon)."]}}